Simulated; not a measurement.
{"material": "amorphous Hf₀.₆Si₀.₄O₂ on GaAs", "family": "amorphous insulators on silicon, germanium and other cubic channels", "design": {"channel": "GaAs", "host": "Hf", "guest": "Si", "share": 0.4, "nitrogen": 0}, "what": "one periodic stack of amorphous Hf₀.₆Si₀.₄O₂ and GaAs(001), with two interfaces", "formula": "Ga48Hf27As40O102Si18", "method": "A stack is periodic, with two abrupt interfaces on GaAs(001), and has no native oxide, interlayer, hydrogen or fixed charge. Both of the channel's faces end in Ga. The insulator has just enough extra anions to take the electrons of the faces' cut bonds. The insulator was melted and quenched between the faces by the learned potential PET-MAD, with every mass set to 25 u, under restraints that keep the channel whole, its back bonds free of anions, the anions apart and the film unpolarised. Then r²SCAN relaxed it for up to about eight steps at one k-point, with the channel's inner planes held, and lined up the two sides by the potentials at their atoms. The insulator's edges are medians over 6 cells of the glass alone, which PET-MAD quenched and r²SCAN relaxed. They are from PBE0 with 1/ε∞ of exact exchange, in one snapshot of PET-MAD's zero-point and 300 K vibrations. The channel's edges are HSE06's at r²SCAN's lattice, with the valence edge raised as spin–orbit coupling raises r²SCAN's. The code is our DFT code, but for the channel's lattice and spin–orbit shift and the glass's ε∞, which are VASP's.", "check_against_measurements": {"summary": "This method failed its check, against internal photoemission from one group on 12 channels and photoemission from seven groups on silicon. Between channels, a change in the insulator's conduction edge over the channel's valence edge was 0.68 eV off (root mean square), where 0.5 was allowed and predicting no change gives 0.70. A change of insulator was 0.69 eV off for electrons, against 0.64, and 0.87 for holes, against 0.92. Without silica, both were about twice as far off as predicting no change. Against internal photoemission, the conduction edges of insulators other than silica lay 0.5 eV too low on silicon, on average, and 0.5 eV too high on germanium. Barriers for holes were 0.7 eV too high on average, and Al₂O₃'s and HfO₂'s on silicon 0.9 to 2.3 eV too high. Nine of the alloy channels weren't compared, SiGe among them. The channel's gap, which the barrier for electrons subtracts, is unchecked, as are the density, the permittivity and the bonds.", "properties": {}}, "caveats": ["The potential feels no long-range field, and it sets where the ions near the interface end up, and so the interface's dipole. Melting eight pairs again in r²SCAN moved their mean barriers by up to 0.7 eV, and the standard errors leave that out.", "A stack has a gap if r²SCAN gives it over 0.3 eV at its one k-point. The others are averaged in, and the mean is unsound if they are the majority.", "By our own rule, a cell is partly crystallised if its cations' strongest Bragg peak is over half a perfect crystal's. Glassy ones have 0.15 to 0.4 of it, and some lie between.", "The hybrid's gaps of these glasses can miss those of real films by about 2 eV either way. Silica's is 9.9 eV against a measured 8.9 (Afanas'ev and Stesmans, 2000)."], "this_stack": {"electron_barrier_ev": 3.217, "hole_barrier_ev": 2.925, "r2scan_gap_at_one_k_point_ev": 1.63}, "mean_of_all_stacks": {"electron_barrier_ev": 2.735, "hole_barrier_ev": 3.408, "percent_with_a_gap": 100.0}, "partly_crystallised": false, "strongest_bragg_peak_of_the_cations": 0.195, "mean_atom_of_the_channel_faces": {"bonds_to_insulator_anions": 1.938, "bonds_to_insulator_cations": 0.062, "bonds_along_the_face": 0.0, "share_with_under_four_bonds": 0.188}, "largest_force_left_ev_angstrom": 0.403, "quench_ps": 13.8, "structure_from_learned_potential": {"lattice_angstrom": [[11.336, 0.0, 0.0], [0.0, 11.336, 0.0], [0.0, 0.0, 32.584]], "sites_fractional": [["Ga", 0.9735, 0.9376, 0.4358], ["Ga", 0.2674, 0.2969, 0.4352], ["Ga", 0.9897, 0.5435, 0.4459], ["Ga", 0.3037, 0.7854, 0.4247], ["Ga", 0.5216, 0.0097, 0.42], ["Ga", 0.746, 0.2271, 0.4403], ["Ga", 0.5897, 0.5365, 0.442], ["Ga", 0.7227, 0.7622, 0.4219], ["As", 0.1133, 0.3973, 0.3981], ["As", 0.3735, 0.1448, 0.3939], ["As", 0.1316, 0.8711, 0.389], ["As", 0.3923, 0.6128, 0.3946], ["As", 0.635, 0.3704, 0.3954], ["As", 0.8917, 0.1209, 0.3969], ["As", 0.6258, 0.8864, 0.3744], ["As", 0.8696, 0.6307, 0.3914], ["Ga", 0.0062, 0.255, 0.3512], ["Ga", 0.2508, 0.0083, 0.3483], ["Ga", 0.001, 0.7482, 0.3468], ["Ga", 0.2519, 0.5065, 0.3505], ["Ga", 0.5027, 0.259, 0.3482], ["Ga", 0.7675, 0.0153, 0.3455], ["Ga", 0.4925, 0.7412, 0.3456], ["Ga", 0.7518, 0.4978, 0.3482], ["As", 0.125, 0.125, 0.3044], ["As", 0.375, 0.375, 0.3044], ["As", 0.125, 0.625, 0.3044], ["As", 0.375, 0.875, 0.3044], ["As", 0.625, 0.125, 0.3044], ["As", 0.875, 0.375, 0.3044], ["As", 0.625, 0.625, 0.3044], ["As", 0.875, 0.875, 0.3044], ["Ga", 0.0, 0.0, 0.2609], ["Ga", 0.25, 0.25, 0.2609], ["Ga", 0.0, 0.5, 0.2609], ["Ga", 0.25, 0.75, 0.2609], ["Ga", 0.5, 0.0, 0.2609], ["Ga", 0.75, 0.25, 0.2609], ["Ga", 0.5, 0.5, 0.2609], ["Ga", 0.75, 0.75, 0.2609], ["As", 0.125, 0.375, 0.2174], ["As", 0.375, 0.125, 0.2174], ["As", 0.125, 0.875, 0.2174], ["As", 0.375, 0.625, 0.2174], ["As", 0.625, 0.375, 0.2174], ["As", 0.875, 0.125, 0.2174], ["As", 0.625, 0.875, 0.2174], ["As", 0.875, 0.625, 0.2174], ["Ga", 0.0, 0.25, 0.174], ["Ga", 0.25, 0.0, 0.174], ["Ga", 0.0, 0.75, 0.174], ["Ga", 0.25, 0.5, 0.174], ["Ga", 0.5, 0.25, 0.174], ["Ga", 0.75, 0.0, 0.174], ["Ga", 0.5, 0.75, 0.174], ["Ga", 0.75, 0.5, 0.174], ["As", 0.125, 0.125, 0.1305], ["As", 0.375, 0.375, 0.1305], ["As", 0.125, 0.625, 0.1305], ["As", 0.375, 0.875, 0.1305], ["As", 0.625, 0.125, 0.1305], ["As", 0.875, 0.375, 0.1305], ["As", 0.625, 0.625, 0.1305], ["As", 0.875, 0.875, 0.1305], ["Ga", 0.9976, 0.9986, 0.0862], ["Ga", 0.2457, 0.2551, 0.0888], ["Ga", 0.9936, 0.5087, 0.0855], ["Ga", 0.256, 0.7462, 0.085], ["Ga", 0.5017, 0.9945, 0.0858], ["Ga", 0.7498, 0.2501, 0.0871], ["Ga", 0.4943, 0.5074, 0.0871], ["Ga", 0.7432, 0.7582, 0.0864], ["As", 0.1204, 0.3759, 0.0438], ["As", 0.3663, 0.1264, 0.045], ["As", 0.114, 0.8712, 0.0378], ["As", 0.3647, 0.6144, 0.0414], ["As", 0.6179, 0.3722, 0.0457], ["As", 0.8669, 0.1198, 0.0433], ["As", 0.6254, 0.881, 0.0385], ["As", 0.8674, 0.6394, 0.0411], ["Ga", 0.0112, 0.2302, 0.005], ["Ga", 0.2076, 0.0377, 0.0057], ["Ga", 0.9541, 0.7912, 0.9921], ["Ga", 0.2293, 0.4537, 0.9864], ["Ga", 0.4636, 0.2774, 0.0046], ["Ga", 0.7429, 0.022, 0.9892], ["Ga", 0.5121, 0.7231, 0.0018], ["Ga", 0.7209, 0.5197, 0.0057], ["O", 0.2167, 0.4396, 0.7447], ["Si", 0.0041, 0.261, 0.6004], ["Hf", 0.2592, 0.8792, 0.6326], ["O", 0.9747, 0.5468, 0.7331], ["Hf", 0.4569, 0.8551, 0.5032], ["O", 0.4645, 0.7771, 0.5561], ["O", 0.8175, 0.5555, 0.8065], ["O", 0.5301, 0.2321, 0.7838], ["Si", 0.7045, 0.9636, 0.7771], ["O", 0.313, 0.3554, 0.4828], ["O", 0.8498, 0.9129, 0.969], ["O", 0.6524, 0.8746, 0.6853], ["O", 0.1782, 0.7026, 0.7217], ["O", 0.5805, 0.5101, 0.7773], ["Hf", 0.1484, 0.8057, 0.7715], ["O", 0.4351, 0.0369, 0.7936], ["O", 0.6044, 0.9922, 0.9486], ["O", 0.5097, 0.4322, 0.5479], ["Si", 0.6431, 0.9675, 0.6463], ["O", 0.8124, 0.8828, 0.4496], ["O", 0.8422, 0.0343, 0.5044], ["O", 0.6343, 0.8549, 0.7995], ["Si", 0.2391, 0.3281, 0.6299], ["O", 0.9893, 0.5483, 0.8661], ["O", 0.7134, 0.6938, 0.7357], ["O", 0.4689, 0.3616, 0.7117], ["O", 0.7283, 0.1824, 0.9595], ["O", 0.2848, 0.8543, 0.8048], ["Hf", 0.6258, 0.5294, 0.9168], ["O", 0.9919, 0.8931, 0.574], ["Hf", 0.5254, 0.2258, 0.6654], ["O", 0.3806, 0.9997, 0.5163], ["O", 0.774, 0.3139, 0.7949], ["O", 0.7257, 0.2106, 0.8821], ["O", 0.7691, 0.5233, 0.6352], ["O", 0.0696, 0.8905, 0.8324], ["O", 0.2223, 0.5985, 0.8721], ["Hf", 0.9961, 0.0238, 0.5364], ["Si", 0.7875, 0.4287, 0.5042], ["Si", 0.2872, 0.0661, 0.5463], ["O", 0.1696, 0.1665, 0.7179], ["O", 0.3424, 0.2506, 0.6526], ["Hf", 0.6091, 0.361, 0.7482], ["O", 0.5328, 0.059, 0.6476], ["Si", 0.0033, 0.0063, 0.8518], ["O", 0.352, 0.1903, 0.5561], ["O", 0.9937, 0.5478, 0.6558], ["Si", 0.2423, 0.4053, 0.7927], ["O", 0.7595, 0.4576, 0.725], ["O", 0.9238, 0.2792, 0.727], ["O", 0.9614, 0.1543, 0.5724], ["O", 0.3522, 0.4681, 0.8143], ["O", 0.5447, 0.9235, 0.8793], ["Hf", 0.124, 0.55, 0.7014], ["O", 0.1239, 0.437, 0.8185], ["Si", 0.0484, 0.7635, 0.5801], ["Si", 0.7568, 0.8155, 0.7114], ["O", 0.5985, 0.6947, 0.4487], ["O", 0.7728, 0.4646, 0.9563], ["O", 0.4215, 0.1426, 0.719], ["O", 0.4277, 0.8892, 0.4404], ["O", 0.2675, 0.9865, 0.5867], ["O", 0.386, 0.4023, 0.9798], ["Hf", 0.8279, 0.1913, 0.8329], ["Hf", 0.4626, 0.8781, 0.8254], ["O", 0.2013, 0.8304, 0.9215], ["O", 0.3721, 0.768, 0.8694], ["Si", 0.111, 0.5682, 0.8417], ["Hf", 0.8475, 0.1791, 0.6801], ["O", 0.5775, 0.342, 0.6248], ["O", 0.8886, 0.9665, 0.878], ["O", 0.8572, 0.7575, 0.6827], ["O", 0.9788, 0.0677, 0.6872], ["Si", 0.5034, 0.1114, 0.7577], ["O", 0.2569, 0.2528, 0.8759], ["O", 0.1301, 0.7364, 0.5399], ["O", 0.6017, 0.6031, 0.976], ["O", 0.4235, 0.531, 0.9068], ["O", 0.616, 0.033, 0.7458], ["O", 0.7794, 0.4688, 0.8823], ["O", 0.2045, 0.3591, 0.9377], ["O", 0.969, 0.2905, 0.9551], ["Si", 0.1309, 0.7662, 0.4921], ["Si", 0.8513, 0.568, 0.8552], ["O", 0.6741, 0.2402, 0.702], ["Si", 0.7342, 0.9763, 0.48], ["O", 0.6605, 0.079, 0.452], ["O", 0.7584, 0.0522, 0.6481], ["Hf", 0.8182, 0.3183, 0.9242], ["O", 0.777, 0.4514, 0.5556], ["O", 0.7832, 0.2914, 0.4893], ["O", 0.1029, 0.6649, 0.8061], ["Si", 0.1058, 0.0407, 0.7075], ["O", 0.092, 0.9519, 0.7466], ["O", 0.1598, 0.0821, 0.524], ["O", 0.1341, 0.2355, 0.6198], ["O", 0.0479, 0.8889, 0.4852], ["O", 0.2753, 0.407, 0.591], ["Hf", 0.2205, 0.8981, 0.8665], ["O", 0.3402, 0.0194, 0.8612], ["O", 0.9478, 0.6638, 0.5798], ["O", 0.6744, 0.4966, 0.4863], ["O", 0.6191, 0.8747, 0.608], ["O", 0.9506, 0.2664, 0.8804], ["Hf", 0.4166, 0.6017, 0.8452], ["O", 0.1962, 0.9712, 0.6769], ["Hf", 0.103, 0.2264, 0.9121], ["O", 0.5917, 0.5971, 0.8581], ["O", 0.7427, 0.0553, 0.8112], ["O", 0.6265, 0.9051, 0.4996], ["Hf", 0.3682, 0.175, 0.8338], ["O", 0.9602, 0.7336, 0.9402], ["Si", 0.5637, 0.8682, 0.9247], ["O", 0.2722, 0.7838, 0.4814], ["O", 0.4814, 0.2319, 0.8737], ["Hf", 0.9149, 0.507, 0.599], ["O", 0.0171, 0.3847, 0.5759], ["Hf", 0.889, 0.4091, 0.7614], ["O", 0.8038, 0.9066, 0.7471], ["O", 0.4555, 0.7914, 0.9485], ["Hf", 0.5915, 0.1575, 0.9189], ["O", 0.4771, 0.7103, 0.8011], ["O", 0.1363, 0.7617, 0.619], ["Hf", 0.2946, 0.6876, 0.9253], ["Hf", 0.6558, 0.6526, 0.7945], ["O", 0.1238, 0.1351, 0.9716], ["O", 0.6744, 0.7792, 0.9251], ["Hf", 0.8428, 0.8222, 0.9101], ["O", 0.085, 0.6649, 0.4614], ["Hf", 0.8382, 0.5847, 0.6883], ["O", 0.904, 0.2868, 0.6356], ["O", 0.5682, 0.6371, 0.6075], ["O", 0.4473, 0.2011, 0.9523], ["O", 0.9123, 0.486, 0.4897], ["Hf", 0.3827, 0.3449, 0.9175], ["O", 0.9768, 0.1069, 0.819], ["O", 0.2814, 0.2673, 0.7865], ["Hf", 0.2935, 0.2827, 0.7154], ["O", 0.2062, 0.4094, 0.6702], ["O", 0.1076, 0.0524, 0.8843], ["O", 0.5829, 0.3643, 0.9233], ["O", 0.2121, 0.6012, 0.9663], ["Si", 0.5184, 0.7705, 0.6027], ["Hf", 0.6216, 0.4779, 0.5922], ["O", 0.8165, 0.7028, 0.8651], ["O", 0.4115, 0.7972, 0.6348], ["Hf", 0.361, 0.3545, 0.5415]]}, "structure_after_r2scan": {"lattice_angstrom": [[11.336, 0.0, 0.0], [0.0, 11.336, 0.0], [0.0, 0.0, 32.584]], "sites_fractional": [["Ga", 0.9764, 0.9309, 0.4355], ["Ga", 0.2688, 0.293, 0.4347], ["Ga", 0.991, 0.5318, 0.4447], ["Ga", 0.3055, 0.7838, 0.4251], ["Ga", 0.5212, 0.0083, 0.4217], ["Ga", 0.7474, 0.2221, 0.4399], ["Ga", 0.5863, 0.5356, 0.4447], ["Ga", 0.7185, 0.7577, 0.4242], ["As", 0.115, 0.3931, 0.3973], ["As", 0.3747, 0.1423, 0.3938], ["As", 0.1337, 0.8684, 0.3887], ["As", 0.3956, 0.6117, 0.3951], ["As", 0.6335, 0.3687, 0.3965], ["As", 0.8934, 0.1174, 0.3968], ["As", 0.6255, 0.884, 0.3758], ["As", 0.865, 0.6266, 0.3927], ["Ga", 0.0052, 0.2527, 0.3509], ["Ga", 0.2509, 0.0072, 0.3482], ["Ga", 0.9984, 0.7456, 0.3475], ["Ga", 0.2536, 0.5061, 0.3505], ["Ga", 0.5034, 0.2583, 0.3483], ["Ga", 0.7667, 0.0136, 0.346], ["Ga", 0.493, 0.7413, 0.3457], ["Ga", 0.7494, 0.4957, 0.3485], ["As", 0.125, 0.125, 0.3044], ["As", 0.375, 0.375, 0.3044], ["As", 0.125, 0.625, 0.3044], ["As", 0.375, 0.875, 0.3044], ["As", 0.625, 0.125, 0.3044], ["As", 0.875, 0.375, 0.3044], ["As", 0.625, 0.625, 0.3044], ["As", 0.875, 0.875, 0.3044], ["Ga", 0.0, 0.0, 0.2609], ["Ga", 0.25, 0.25, 0.2609], ["Ga", 0.0, 0.5, 0.2609], ["Ga", 0.25, 0.75, 0.2609], ["Ga", 0.5, 0.0, 0.2609], ["Ga", 0.75, 0.25, 0.2609], ["Ga", 0.5, 0.5, 0.2609], ["Ga", 0.75, 0.75, 0.2609], ["As", 0.125, 0.375, 0.2174], ["As", 0.375, 0.125, 0.2174], ["As", 0.125, 0.875, 0.2174], ["As", 0.375, 0.625, 0.2174], ["As", 0.625, 0.375, 0.2174], ["As", 0.875, 0.125, 0.2174], ["As", 0.625, 0.875, 0.2174], ["As", 0.875, 0.625, 0.2174], ["Ga", 0.0, 0.25, 0.174], ["Ga", 0.25, 0.0, 0.174], ["Ga", 0.0, 0.75, 0.174], ["Ga", 0.25, 0.5, 0.174], ["Ga", 0.5, 0.25, 0.174], ["Ga", 0.75, 0.0, 0.174], ["Ga", 0.5, 0.75, 0.174], ["Ga", 0.75, 0.5, 0.174], ["As", 0.125, 0.125, 0.1305], ["As", 0.375, 0.375, 0.1305], ["As", 0.125, 0.625, 0.1305], ["As", 0.375, 0.875, 0.1305], ["As", 0.625, 0.125, 0.1305], ["As", 0.875, 0.375, 0.1305], ["As", 0.625, 0.625, 0.1305], ["As", 0.875, 0.875, 0.1305], ["Ga", 0.0043, 0.993, 0.0879], ["Ga", 0.247, 0.252, 0.0889], ["Ga", 0.994, 0.5057, 0.0861], ["Ga", 0.2621, 0.7411, 0.0851], ["Ga", 0.5036, 0.9921, 0.0859], ["Ga", 0.7488, 0.25, 0.0875], ["Ga", 0.4979, 0.5042, 0.0866], ["Ga", 0.7432, 0.7557, 0.0851], ["As", 0.1123, 0.3643, 0.0449], ["As", 0.3713, 0.1261, 0.046], ["As", 0.1233, 0.8644, 0.0407], ["As", 0.3658, 0.6055, 0.0406], ["As", 0.6214, 0.3715, 0.0437], ["As", 0.8688, 0.1112, 0.0479], ["As", 0.618, 0.8721, 0.0362], ["As", 0.8698, 0.632, 0.0417], ["Ga", 0.0098, 0.2113, 0.0067], ["Ga", 0.217, 0.0289, 0.008], ["Ga", 0.9697, 0.7784, 0.9959], ["Ga", 0.2086, 0.4367, 0.9856], ["Ga", 0.4574, 0.2842, 0.0053], ["Ga", 0.758, 0.0024, 0.9964], ["Ga", 0.5148, 0.7026, 0.9978], ["Ga", 0.7339, 0.5099, 0.0017], ["O", 0.2131, 0.3998, 0.7457], ["Si", 0.0132, 0.2407, 0.6004], ["Hf", 0.2703, 0.856, 0.6308], ["O", 0.982, 0.5017, 0.7345], ["Hf", 0.4835, 0.8261, 0.5003], ["O", 0.4823, 0.739, 0.5518], ["O", 0.8002, 0.5639, 0.8144], ["O", 0.5377, 0.1991, 0.7836], ["Si", 0.6961, 0.9264, 0.7763], ["O", 0.3189, 0.3443, 0.4827], ["O", 0.8682, 0.9001, 0.974], ["O", 0.6593, 0.8354, 0.6848], ["O", 0.1761, 0.6695, 0.7233], ["O", 0.5794, 0.4709, 0.773], ["Hf", 0.1387, 0.776, 0.7717], ["O", 0.4356, 0.0082, 0.7962], ["O", 0.5082, 0.9813, 0.9346], ["O", 0.5265, 0.4003, 0.5466], ["Si", 0.6476, 0.9283, 0.6457], ["O", 0.8167, 0.8778, 0.4479], ["O", 0.8591, 0.0295, 0.5007], ["O", 0.6214, 0.8146, 0.7944], ["Si", 0.2509, 0.3029, 0.6297], ["O", 0.9765, 0.5287, 0.8668], ["O", 0.7165, 0.6528, 0.7338], ["O", 0.4779, 0.3216, 0.7109], ["O", 0.7123, 0.1325, 0.9629], ["O", 0.2753, 0.8298, 0.8023], ["Hf", 0.6303, 0.5015, 0.9142], ["O", 0.0012, 0.88, 0.5725], ["Hf", 0.5321, 0.19, 0.6649], ["O", 0.402, 0.9656, 0.5187], ["O", 0.7801, 0.2837, 0.7959], ["O", 0.7091, 0.1669, 0.8843], ["O", 0.7761, 0.4924, 0.6374], ["O", 0.0614, 0.8575, 0.8309], ["O", 0.2117, 0.5487, 0.8751], ["Hf", 0.0122, 0.0073, 0.5336], ["Si", 0.7926, 0.422, 0.5039], ["Si", 0.3052, 0.0383, 0.5446], ["O", 0.1727, 0.1371, 0.716], ["O", 0.3498, 0.2196, 0.6525], ["Hf", 0.6194, 0.3218, 0.7471], ["O", 0.5379, 0.0202, 0.6488], ["Si", 0.9887, 0.965, 0.853], ["O", 0.3676, 0.1654, 0.5529], ["O", 0.0003, 0.5206, 0.6572], ["Si", 0.2312, 0.3657, 0.794], ["O", 0.7735, 0.4159, 0.7273], ["O", 0.9283, 0.227, 0.7271], ["O", 0.9789, 0.1408, 0.5684], ["O", 0.3405, 0.4287, 0.8159], ["O", 0.5463, 0.839, 0.8732], ["Hf", 0.1295, 0.517, 0.702], ["O", 0.1084, 0.401, 0.8181], ["Si", 0.0525, 0.7482, 0.5786], ["Si", 0.762, 0.7777, 0.712], ["O", 0.5923, 0.6968, 0.4547], ["O", 0.7863, 0.4443, 0.9543], ["O", 0.42, 0.1089, 0.7204], ["O", 0.4296, 0.8855, 0.4412], ["O", 0.2779, 0.9681, 0.5867], ["O", 0.3676, 0.3976, 0.9793], ["Hf", 0.8098, 0.1548, 0.8352], ["Hf", 0.4515, 0.8375, 0.8223], ["O", 0.1926, 0.8001, 0.9203], ["O", 0.3472, 0.7289, 0.8659], ["Si", 0.1013, 0.533, 0.843], ["Hf", 0.8548, 0.136, 0.6774], ["O", 0.5866, 0.3055, 0.6245], ["O", 0.8804, 0.9102, 0.8787], ["O", 0.8704, 0.7225, 0.6865], ["O", 0.9909, 0.0302, 0.6821], ["Si", 0.5019, 0.0783, 0.759], ["O", 0.2395, 0.2165, 0.8776], ["O", 0.1248, 0.7124, 0.5372], ["O", 0.6122, 0.589, 0.9717], ["O", 0.4209, 0.4959, 0.9064], ["O", 0.6111, 0.9979, 0.7447], ["O", 0.7717, 0.416, 0.8784], ["O", 0.1825, 0.3347, 0.938], ["O", 0.9528, 0.2528, 0.9566], ["Si", 0.1339, 0.7498, 0.49], ["Si", 0.8345, 0.5375, 0.8618], ["O", 0.6823, 0.2019, 0.7004], ["Si", 0.7447, 0.9731, 0.4793], ["O", 0.6641, 0.0736, 0.4529], ["O", 0.7638, 0.0117, 0.6466], ["Hf", 0.8017, 0.2844, 0.9255], ["O", 0.7842, 0.4376, 0.5556], ["O", 0.7791, 0.2855, 0.4894], ["O", 0.1082, 0.6312, 0.8079], ["Si", 0.1143, 0.0083, 0.7057], ["O", 0.0916, 0.9239, 0.7454], ["O", 0.179, 0.0546, 0.5212], ["O", 0.1427, 0.2146, 0.6199], ["O", 0.0514, 0.873, 0.484], ["O", 0.2915, 0.3803, 0.5911], ["Hf", 0.2123, 0.868, 0.8657], ["O", 0.3384, 0.9843, 0.8631], ["O", 0.9483, 0.6525, 0.5825], ["O", 0.6866, 0.5004, 0.4855], ["O", 0.6259, 0.8375, 0.6071], ["O", 0.9337, 0.2271, 0.8819], ["Hf", 0.4043, 0.5649, 0.8455], ["O", 0.2126, 0.9384, 0.6785], ["Hf", 0.0864, 0.1912, 0.9134], ["O", 0.58, 0.5586, 0.8554], ["O", 0.7274, 0.0163, 0.8121], ["O", 0.6445, 0.8975, 0.5013], ["Hf", 0.3602, 0.1422, 0.8371], ["O", 0.9609, 0.7102, 0.946], ["Si", 0.5389, 0.8472, 0.9222], ["O", 0.2752, 0.7673, 0.481], ["O", 0.4647, 0.2189, 0.8762], ["Hf", 0.9195, 0.4934, 0.5997], ["O", 0.0241, 0.3704, 0.5797], ["Hf", 0.9058, 0.356, 0.761], ["O", 0.8011, 0.8703, 0.7484], ["O", 0.4449, 0.7516, 0.9451], ["Hf", 0.5702, 0.1403, 0.9232], ["O", 0.4614, 0.6689, 0.7994], ["O", 0.1454, 0.7443, 0.6161], ["Hf", 0.2833, 0.658, 0.9249], ["Hf", 0.6412, 0.617, 0.792], ["O", 0.1215, 0.1139, 0.974], ["O", 0.6673, 0.8182, 0.9413], ["Hf", 0.8316, 0.7929, 0.9203], ["O", 0.0883, 0.6531, 0.4577], ["Hf", 0.8442, 0.5486, 0.6914], ["O", 0.9108, 0.2491, 0.6356], ["O", 0.5722, 0.6012, 0.6074], ["O", 0.4289, 0.2001, 0.9554], ["O", 0.9205, 0.4732, 0.4899], ["Hf", 0.3551, 0.3245, 0.918], ["O", 0.956, 0.0673, 0.8215], ["O", 0.2713, 0.228, 0.7895], ["Hf", 0.2993, 0.2502, 0.7151], ["O", 0.2203, 0.3842, 0.6704], ["O", 0.0921, 0.0168, 0.885], ["O", 0.6059, 0.3324, 0.9291], ["O", 0.1948, 0.5848, 0.9673], ["Si", 0.5252, 0.7347, 0.5997], ["Hf", 0.6311, 0.4445, 0.593], ["O", 0.7752, 0.6354, 0.8931], ["O", 0.4161, 0.7638, 0.6305], ["Hf", 0.3738, 0.3306, 0.5405]]}, "definitions": "The barrier for holes is the channel's valence edge less the insulator's, and that for electrons is the insulator's conduction edge less the channel's. By our own rule, the glass's valence edge passes over one filled level for every 20 anions, which in oxides usually puts it 0.2 to 0.7 eV under the highest, and with nitrogen can put it further. Its conduction edge passes over up to as many empty levels that are spread over fewer than ten atoms.", "run_times": ["r²SCAN and HSE06 on the channel's crystal in our DFT code (8 atoms): 46 s on 16 vCPUs (Intel Xeon).", "melt, quench and vibrations of the glass with PET-MAD, 6 runs (105 atoms): 1,187 to 1,259 s each on 4 vCPUs (Intel Xeon).", "r²SCAN relaxation of the glass in our DFT code, 6 runs (105 atoms): 178 to 429 s each on 16 vCPUs (AMD EPYC, Intel Xeon).", "levels of the glass in our DFT code, once with HSE06 and twice with dielectric-dependent PBE0, 6 runs (105 atoms): 356 to 573 s each on 16 vCPUs (AMD EPYC, Intel Xeon).", "melt and quench of the insulator on the channel with PET-MAD, 10 runs (235 atoms): 519 to 1,441 s each on 16 vCPUs (AMD EPYC, Intel Xeon).", "r²SCAN relaxation of the stack in our DFT code, 10 runs (235 atoms): 245 to 468 s each on 16 vCPUs (AMD EPYC, Intel Xeon)."]}